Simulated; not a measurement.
{"formula": "Cs2Ag2HfS4", "space_group": "C222", "property": "phonon spectrum", "method": {"name": "harmonic phonons by finite displacements in r²SCAN+rVV10", "program": "The DFT code for the forces and phonopy 4.13 for the interpolation, with our own scripts for the force constants and sums", "known_error": "In our tests of r²SCAN on insulators without moments, the highest optical frequency at Γ, without any longitudinal shift, was typically 1.3% from the measured one (91 crystals) and the entropy at 298 K 1.2% (62), with nine in ten within about 6 and 4%, but one soft polar mode was 30% too low."}, "notes": ["The force constants are from frozen waves at 6 distinct wavevectors, on a superlattice that is at least 12 Å across.", "The LO–TO splitting is from Born charges and ε∞ found by perturbation theory with r²SCAN.", "The sums over the modes are given whether or not the crystal survives to each temperature, and leave out anharmonicity and thermal expansion.", "An instability between the calculated wavevectors could be missed, as could a weak one to a uniform strain.", "The Debye temperature is that of a Debye spectrum with the same mean frequency, and can lie far from the usual one, which rests on the sound waves.", "The dispersion's lines are in the reciprocal axes of the conventional cell, and run from Γ up to the wave that doubles the primitive cell. A point with * is interpolated, which is least sure for the lowest branches, and can make a real mode imaginary. At ζ = 0 the longitudinal modes have their shift for that direction.", "Wavevectors q are in the reciprocal axes of the conventional cell. After ≡ comes the shortest equivalent one.", "The values leave out spin–orbit coupling.", "The remaining notes are on the crystal's structure and ground state.", "r²SCAN+rVV10 puts Cu's and Ag's filled d levels too high, so such a compound's gap is typically 0.6 to 1.1 eV too narrow, and can close."], "structure": {"cell": {"a": 6.102, "b": 13.798, "c": 6.087}, "sites": [["Cs", "4k", 0.25, 0.25, 0.2731], ["Ag", "2a", 0, 0, 0], ["Ag", "2c", 0.5, 0, 0.5], ["Hf", "2b", 0, 0.5, 0], ["S", "8l", 0.2262, 0.3979, 0.7752]], "relaxed_in": "r²SCAN+rVV10", "starting_structure": "a calculated one, made by putting other elements into a structure from the Materials Project or the Crystallography Open Database and relaxing it with the learned potential PET-OMat"}, "values": {"has_imaginary_modes": false, "highest_frequency_cm-1": 370, "optical_frequencies_at_gamma_cm-1": [31, 51, 52, 53, 55, 61, 63, 73, 77, 88, 123, 124, 156, 164, 166, 195, 210, 220, 225, 253, 344, 350, 351, 370], "frequencies_at_zone_boundary_cm-1": {"q = (1/2, 1/2, 1/2)": [26, 34, 37, 43, 48, 51, 58, 60, 74, 74, 89, 93, 94, 97, 107, 151, 158, 184, 184, 192, 234, 243, 248, 350, 352, 356, 369], "q = (1, 0, 0) ≡ (0, 1, 0)": [28, 32, 32, 46, 52, 52, 53, 54, 56, 63, 67, 79, 85, 124, 124, 160, 162, 171, 195, 211, 220, 225, 253, 344, 352, 367, 369], "q = (0, 0, 1/2)": [32, 35, 40, 44, 45, 49, 50, 60, 60, 69, 77, 86, 96, 103, 124, 143, 172, 174, 190, 201, 233, 236, 250, 346, 347, 365, 369], "q = (1/2, 1/2, 0)": [34, 35, 40, 41, 46, 52, 53, 57, 60, 72, 73, 85, 96, 104, 125, 152, 164, 173, 187, 205, 230, 240, 247, 348, 351, 360, 369], "q = (1, 0, 1/2) ≡ (0, 1, 1/2)": [37, 38, 39, 43, 46, 49, 50, 64, 65, 67, 72, 86, 95, 103, 125, 148, 168, 180, 184, 203, 233, 235, 248, 351, 354, 356, 368]}, "dispersion_cm-1": {"(ζ, 0, 0)": {"ζ = 0": [0, 0, 0, 35, 51, 52, 53, 56, 61, 63, 77, 77, 88, 124, 124, 156, 164, 166, 195, 210, 220, 238, 253, 350, 351, 363, 370], "ζ = 1/2*": [33, 38, 38, 42, 47, 51, 55, 55, 61, 70, 74, 86, 96, 104, 125, 152, 164, 173, 188, 205, 230, 240, 248, 347, 354, 358, 369], "ζ = 1": [28, 32, 32, 46, 52, 52, 53, 54, 56, 63, 67, 79, 85, 124, 124, 160, 162, 171, 195, 211, 220, 225, 253, 344, 352, 367, 369]}, "(0, ζ, 0)": {"ζ = 0": [0, 0, 0, 31, 51, 52, 55, 57, 61, 63, 73, 78, 99, 123, 124, 156, 166, 172, 195, 210, 220, 225, 253, 344, 351, 367, 370], "ζ = 1/2*": [19, 20, 32, 33, 49, 52, 55, 56, 58, 63, 70, 78, 93, 123, 124, 157, 165, 172, 195, 210, 220, 225, 253, 344, 352, 367, 369], "ζ = 1": [28, 32, 32, 46, 52, 52, 53, 54, 56, 63, 67, 79, 85, 124, 124, 160, 162, 171, 195, 211, 220, 225, 253, 344, 352, 367, 369]}, "(0, 0, ζ)": {"ζ = 0": [0, 0, 0, 31, 51, 52, 53, 55, 63, 68, 73, 77, 88, 123, 125, 156, 164, 166, 195, 210, 225, 234, 253, 344, 350, 369, 370], "ζ = 1/4*": [20, 22, 35, 41, 47, 51, 53, 53, 63, 71, 75, 77, 87, 119, 123, 147, 169, 171, 193, 205, 230, 235, 252, 345, 349, 367, 370], "ζ = 1/2": [32, 35, 40, 44, 45, 49, 50, 60, 60, 69, 77, 86, 96, 103, 124, 143, 172, 174, 190, 201, 233, 236, 250, 346, 347, 365, 369]}}, "density_of_states": {"bin_width_cm-1": 20, "percent_of_modes": [0, 11, 17, 13, 6, 4, 3, 5, 5, 7, 2, 6, 5, 0, 0, 0, 0, 9, 6]}, "mean_frequency_cm-1": 148, "mean_frequency_by_element_cm-1": {"Cs": 56, "Ag": 79, "Hf": 138, "S": 231}, "debye_temperature_of_the_mean_frequency_K": 284, "widest_gap_cm-1": 91, "branch_groups": [{"branches": 15, "range_cm-1": [0, 125], "kinetic_energy_percent": {"Cs": 40, "Ag": 36, "Hf": 15}}, {"branches": 5, "range_cm-1": [143, 211], "kinetic_energy_percent": {"S": 88}}, {"branches": 3, "range_cm-1": [220, 253], "kinetic_energy_percent": {"S": 93}}, {"branches": 4, "range_cm-1": [344, 370], "kinetic_energy_percent": {"S": 85, "Hf": 14}}], "zero_point_energy_meV_per_atom": 27.5, "vibrational_free_energy_meV_per_atom": {"50 K": 26, "100 K": 19, "200 K": -8, "298 K": -46, "600 K": -205, "1000 K": -475}, "vibrational_entropy_J_per_K_mol_atoms": {"50 K": 8.7, "100 K": 18.6, "200 K": 32.4, "298 K": 41.5, "600 K": 58.3, "1000 K": 71.0}, "isochoric_heat_capacity_J_per_K_mol_atoms": {"50 K": 11.3, "100 K": 17.3, "200 K": 22.0, "298 K": 23.5, "600 K": 24.5, "1000 K": 24.8}, "isochoric_specific_heat_at_298_K_J_per_g_K": 0.268, "mean_on_site_force_constant_N_per_m": {"Cs": 27, "Ag": 56, "Hf": 325, "S": 117}, "rms_displacement_along_one_axis_at_298_K_Å": {"Cs": 0.159, "Ag": 0.156, "Hf": 0.097, "S": 0.123}, "rms_displacement_along_one_axis_at_0_K_Å": {"Cs": 0.051, "Ag": 0.052, "Hf": 0.034, "S": 0.056}, "rms_displacement_by_axis_at_298_K_Å": {"Cs": {"a": 0.17, "b": 0.16, "c": 0.147}, "Ag": {"a": 0.153, "b": 0.166, "c": 0.15}, "Hf": {"a": 0.093, "b": 0.106, "c": 0.092}, "S": {"a": 0.119, "b": 0.13, "c": 0.12}}}, "ground_state": {"method": "r²SCAN+rVV10", "program": "dft", "energy_above_hull_meV_per_atom": 0, "magnetic_order": "none"}, "notes_on_the_results": {"notes": ["The optical frequencies at Γ are without the shift of the longitudinal modes, which takes none above the highest.", "The zone's boundary is listed only where a wave doubles the cell. The softest mode there has 70% of its kinetic energy on Ag and 21% on Cs. Ag moves furthest."]}, "run_times": {"this_property": ["r²SCAN+rVV10 single point (9 atoms, 96 k-points): 26 s on 4 vCPUs (Intel Xeon).", "r²SCAN+rVV10 single point, 67 runs: from 10 s (9 atoms, 96 k-points) to 39 s (18 atoms, 48 k-points) on 16 vCPUs (Intel Xeon), summing to 26 min.", "r²SCAN DFPT permittivity and Born charges with their ground state (9 atoms, 64 k-points, further k-points of its own for the field's response): 18 s on 16 vCPUs (Intel Xeon).", "phonopy, phonon spectrum and thermal properties from given force constants (9 atoms): 3 s on 4 vCPUs (AMD EPYC).", "phonopy, phonon density of states from given force constants (9 atoms): 2 s on 4 vCPUs (AMD EPYC).", "phonopy, phonon dispersion from given force constants (9 atoms): 2 s on 4 vCPUs (AMD EPYC).", "Together these used 7.1 vCPU-hours."]}}